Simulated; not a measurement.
{"material": "amorphous SiO₂/largely crystalline HfO₂ with an oxide layer of 75% Li and 25% Al", "family": "dipole layers between amorphous silica and largely crystalline hafnia", "design": {"dopant": "Al", "codopant": "Li", "share": 75}, "added_cations_1e14_per_cm2": {"Al": 1.81, "Li": 5.44}, "method": "Learned potentials made this structure. NEP89 quenched the two films, and PET-MAD relaxed them, and then, with every mass set to 25 u, melted the middle of the stack at 5000 K, held it at 3200 K for 4.5 ps, cooled it to 1400 K in 9 ps and then to 100 K, and relaxed it. r²SCAN at 500 eV (PAW, Γ point, dipole correction) then relaxed it for up to 12 steps, towards 0.12 eV/Å. Atoms tagged 0 stayed where the potentials put them, and those tagged 2 moved as one body. The undoped stacks' and crystalline oxides' values were calculated beforehand in the DFT code, with the same PAW files. A threshold shift is the vacuum step of a blank, which is the same stack with a layer of HfO₂, less this stack's.", "check_against_measurements": "This method missed its check: for six elements, differences between mean shifts were 0.32 V off, where 0.25 was allowed and predicting no change gives 0.44. That supports a large change's direction, and not its size. The other quantities are unchecked. Measured with Al alone, in other stacks: +40 mV for each 10¹⁴/cm² (Suarez-Segovia et al., IEEE Electron Device Letters), and +0.12 V for 0.56 nm of its oxide (Zheng et al., IEEE Transactions on Electron Devices, 2022). No measured shift was compared for Li.", "limits": "There is no silicon channel, gate metal or fixed charge, and the layer was put at the interface by hand. The potentials have no explicit long-range electrostatics. PET-MAD's energies favour large dipoles more than r²SCAN's do, so it probably exaggerates differences between layers. The slab's free faces can set its gap. The melt's height is fixed by an assumed volume for each oxide, which the added thickness mostly repeats.", "note": "This is one small glass. Its step scatters from glass to glass by 0.6 to 1.2 V, depending on the layer, so only the mean of many is a prediction. A state's shares are as the DFT code divides it among the atoms, and another division would give other shares.", "zero_of_the_shifts": "The blank only adds HfO₂ to HfO₂, which should shift nothing, yet its vacuum step lies 0.26 ± 0.05 V from that of the stack with no layer, for an unknown cause. So the zero of these shifts is unsure by about that much, and those from the blank were mostly more negative than the measured ones.", "threshold_shift_of_all_cells_V": {"mean": -0.633, "standard_error": 0.081, "cells": 126, "mean_from_the_stack_with_no_layer": -0.372}, "r2SCAN": {"vacuum_step_hafnia_less_silica_eV": -0.43, "slab_gap_eV": 4.116, "highest_filled_state_shares": {"O": 0.94, "Si": 0.0, "Hf": 0.05, "Li": 0.0, "Al": 0.01}, "lowest_empty_state_shares": {"O": 0.42, "Si": 0.01, "Hf": 0.56, "Li": 0.01, "Al": 0.0}, "threshold_shift_V": -0.952, "largest_force_left_eV_per_angstrom": 0.203, "dopants": {"Al": {"effective_coordination_number": 3.95, "oxygen_bond_angstrom": 1.764, "share_of_its_oxygens_on_Si": 0.5, "share_of_its_oxygens_on_Hf": 0.5}, "Li": {"effective_coordination_number": 2.73, "oxygen_bond_angstrom": 1.971, "share_of_its_oxygens_on_Si": 0.75, "share_of_its_oxygens_on_Hf": 0.5}}, "Si_O_Si_bridges": 38, "oxygens_on_one_Si": 20, "O_O_bonds": 0}, "structure_from_the_learned_potentials": {"cell_angstrom": [10.5, 10.5, 28.0], "elements": "O O O O O O O O Si O Si O O O Si O Si O O Si O Si O O Si Si Si O O O Si O O O Si O Si O O O Si O O O O O O O O Si Si Si Si O Si O O O O Si O O Si O Si O Si O O O Si Si Hf O O Hf Hf O O O O Hf O O O O O Hf O Hf O O O O Hf O O Hf O Hf O Hf O O O O O O Hf O O O O Hf Hf Hf O Hf O O Hf O O O Hf O Hf O O O Hf Hf O O Hf O Hf O O O Hf O Hf O Li O O O Li Li Al Li O Li Li O O Al", "tags": "00101010110110110010100000011110010101010110100010100010111100111010101121212222121221211112112121121212221122221211212211212212212211211112121111111111111111", "positions_angstrom": [[5.346, 7.885, 5.629], [6.791, 5.822, 6.03], [7.337, 4.958, 12.734], [0.037, 2.566, 6.845], [4.822, 4.711, 11.658], [3.437, 4.273, 8.264], [7.223, 4.855, 10.044], [1.665, 0.792, 5.877], [0.027, 9.354, 11.439], [6.623, 8.278, 9.82], [1.586, 2.216, 6.639], [7.725, 7.594, 12.177], [1.709, 6.593, 14.114], [2.336, 8.826, 7.376], [7.539, 8.731, 11.121], [1.662, 3.584, 9.848], [7.77, 0.373, 6.478], [4.191, 5.452, 6.006], [4.116, 2.386, 9.967], [1.474, 7.513, 7.852], [1.448, 9.347, 10.622], [8.383, 5.905, 6.299], [7.542, 0.557, 8.073], [5.347, 9.317, 7.826], [9.937, 8.491, 6.089], [5.214, 8.133, 8.94], [2.143, 9.734, 6.014], [6.937, 10.132, 11.707], [3.936, 8.495, 9.828], [5.874, 9.26, 13.974], [0.302, 7.375, 13.837], [5.153, 6.782, 8.025], [8.458, 3.424, 8.165], [0.38, 8.748, 14.705], [2.932, 2.97, 9.079], [9.107, 9.161, 10.545], [5.375, 6.476, 6.428], [9.206, 5.849, 17.651], [8.534, 5.994, 7.924], [2.816, 7.194, 11.708], [9.028, 3.075, 6.667], [4.936, 0.928, 12.887], [9.874, 4.917, 9.966], [8.937, 9.77, 6.179], [10.26, 2.622, 11.33], [9.098, 7.178, 5.553], [3.725, 9.862, 5.573], [1.899, 6.135, 7.072], [0.126, 7.961, 12.283], [8.52, 4.809, 9.035], [6.525, 8.574, 15.31], [2.922, 4.879, 6.833], [5.168, 9.394, 6.197], [10.449, 7.977, 7.544], [7.902, 0.74, 15.575], [0.84, 8.941, 5.31], [4.236, 6.299, 14.188], [10.465, 0.227, 12.257], [7.09, 1.694, 16.586], [1.284, 9.654, 15.705], [6.382, 10.398, 5.764], [2.355, 1.893, 8.026], [2.515, 8.109, 10.466], [2.291, 1.6, 11.832], [6.254, 0.072, 13.145], [8.192, 1.866, 5.97], [0.762, 1.674, 12.317], [2.261, 3.598, 6.041], [1.641, 7.169, 9.419], [8.988, 4.465, 5.815], [0.468, 3.991, 10.81], [6.472, 4.402, 11.483], [3.89, 2.361, 22.265], [5.388, 8.526, 16.462], [2.601, 4.114, 22.635], [3.185, 5.538, 12.782], [1.224, 4.113, 21.165], [0.102, 9.364, 20.868], [7.882, 5.856, 20.674], [7.876, 9.358, 20.674], [9.478, 0.98, 15.727], [3.886, 9.361, 22.265], [3.881, 2.924, 16.365], [5.355, 5.862, 20.867], [5.041, 7.611, 22.686], [9.434, 3.031, 17.759], [2.628, 9.362, 20.682], [2.129, 2.658, 15.158], [1.55, 2.486, 17.236], [3.092, 2.186, 18.472], [6.448, 4.882, 16.828], [7.846, 7.61, 22.626], [6.403, 0.512, 19.034], [1.676, 6.172, 16.946], [1.224, 7.614, 21.166], [0.578, 9.702, 17.189], [2.596, 0.612, 22.636], [7.385, 5.756, 18.292], [3.844, 0.248, 18.229], [3.892, 5.861, 22.263], [1.755, 0.625, 15.284], [6.475, 4.113, 21.16], [0.869, 4.157, 15.493], [10.287, 7.614, 22.69], [5.042, 4.112, 22.687], [2.598, 7.614, 22.638], [7.398, 0.959, 13.97], [4.01, 4.013, 18.669], [9.135, 9.361, 22.257], [2.632, 5.865, 20.681], [0.104, 2.364, 20.869], [5.351, 9.364, 20.87], [4.13, 5.916, 17.025], [9.137, 2.363, 22.258], [4.157, 2.464, 11.986], [2.26, 9.324, 18.507], [5.038, 0.613, 22.689], [5.442, 9.245, 18.342], [7.845, 0.614, 22.622], [10.285, 0.612, 22.686], [3.129, 6.951, 15.695], [6.895, 3.967, 19.11], [7.848, 4.115, 22.635], [3.228, 3.554, 13.507], [6.468, 0.613, 21.157], [7.879, 2.37, 20.674], [10.441, 1.208, 17.481], [0.107, 5.864, 20.874], [10.289, 4.111, 22.688], [1.445, 0.701, 19.062], [1.222, 0.613, 21.164], [9.136, 5.86, 22.26], [9.6, 6.314, 13.949], [1.404, 7.592, 19.114], [6.471, 7.613, 21.156], [3.86, 8.036, 18.661], [2.819, 5.978, 18.637], [7.168, 7.178, 14.923], [6.622, 7.634, 18.932], [2.63, 2.359, 20.683], [0.217, 4.614, 17.338], [5.352, 2.364, 20.869], [7.653, 2.119, 18.488], [9.057, 0.665, 18.718], [7.949, 2.323, 12.645], [1.381, 4.452, 18.991], [2.622, 8.831, 16.195], [1.058, 4.958, 11.96], [9.106, 9.433, 19.278], [0.345, 6.477, 10.983], [4.834, 4.278, 17.046], [6.754, 1.712, 9.327], [6.433, 2.77, 11.52], [0.16, 4.445, 13.797], [8.506, 9.639, 8.739], [0.632, 2.448, 13.695], [7.609, 9.661, 15.89], [7.867, 6.46, 13.511]]}, "structure_after_r2SCAN": {"cell_angstrom": [10.5, 10.5, 28.0], "elements": "O O O O O O O O Si O Si O O O Si O Si O O Si O Si O O Si Si Si O O O Si O O O Si O Si O O O Si O O O O O O O O Si Si Si Si O Si O O O O Si O O Si O Si O Si O O O Si Si Hf O O Hf Hf O O O O Hf O O O O O Hf O Hf O O O O Hf O O Hf O Hf O Hf O O O O O O Hf O O O O Hf Hf Hf O Hf O O Hf O O O Hf O Hf O O O Hf Hf O O Hf O Hf O O O Hf O Hf O Li O O O Li Li Al Li O Li Li O O Al", "tags": "00101010110110110010100000011110010101010110100010100010111100111010101121212222121221211112112121121212221122221211212211212212212211211112121111111111111111", "positions_angstrom": [[5.346, 7.885, 5.629], [6.791, 5.822, 6.03], [7.211, 4.756, 12.767], [0.037, 2.566, 6.845], [4.766, 4.742, 11.539], [3.437, 4.273, 8.264], [7.221, 4.815, 10.049], [1.665, 0.792, 5.877], [-0.008, 9.206, 11.466], [6.596, 8.242, 9.826], [1.586, 2.216, 6.639], [7.653, 7.384, 12.12], [1.544, 6.264, 14.096], [2.336, 8.826, 7.376], [7.511, 8.601, 11.146], [1.71, 3.601, 9.885], [7.77, 0.373, 6.478], [4.191, 5.452, 6.006], [4.127, 2.328, 9.907], [1.474, 7.513, 7.852], [1.402, 9.232, 10.641], [8.383, 5.905, 6.299], [7.542, 0.557, 8.073], [5.347, 9.317, 7.826], [9.937, 8.491, 6.089], [5.214, 8.133, 8.94], [2.143, 9.734, 6.014], [6.927, 9.962, 11.811], [3.919, 8.451, 9.831], [5.783, 9.166, 14.073], [0.208, 7.159, 13.812], [5.153, 6.782, 8.025], [8.458, 3.424, 8.165], [0.38, 8.502, 14.7], [2.932, 2.97, 9.079], [9.07, 9.034, 10.574], [5.375, 6.476, 6.428], [9.041, 5.46, 17.779], [8.534, 5.994, 7.924], [2.775, 7.116, 11.737], [9.028, 3.075, 6.667], [4.903, 0.8, 12.879], [9.878, 4.855, 9.947], [8.937, 9.77, 6.179], [10.3, 2.465, 11.197], [9.098, 7.178, 5.553], [3.725, 9.862, 5.573], [1.899, 6.135, 7.072], [0.073, 7.791, 12.275], [8.52, 4.809, 9.035], [6.533, 8.417, 15.325], [2.922, 4.879, 6.833], [5.168, 9.394, 6.197], [10.449, 7.977, 7.544], [7.924, 0.514, 15.573], [0.84, 8.941, 5.31], [4.083, 5.954, 14.256], [10.415, 0.078, 12.27], [7.072, 1.321, 16.684], [1.401, 9.38, 15.625], [6.382, 10.398, 5.764], [2.355, 1.893, 8.026], [2.51, 8.028, 10.487], [2.241, 1.369, 11.711], [6.21, -0.052, 13.208], [8.192, 1.866, 5.97], [0.721, 1.518, 12.237], [2.261, 3.598, 6.041], [1.654, 7.112, 9.402], [8.988, 4.465, 5.815], [0.442, 3.89, 10.8], [6.371, 4.332, 11.422], [3.734, 1.951, 22.387], [5.585, 8.469, 16.631], [2.445, 3.704, 22.757], [3.126, 5.367, 12.711], [1.068, 3.703, 21.287], [-0.054, 8.953, 20.991], [7.726, 5.446, 20.797], [7.72, 8.948, 20.796], [9.49, 0.831, 15.756], [3.73, 8.951, 22.388], [3.812, 2.886, 15.954], [5.199, 5.452, 20.989], [4.884, 7.201, 22.808], [9.372, 2.637, 17.959], [2.472, 8.951, 20.805], [2.061, 2.367, 15.148], [1.588, 1.978, 17.25], [2.908, 1.765, 18.719], [6.319, 4.556, 16.913], [7.69, 7.2, 22.749], [6.284, 0.144, 19.163], [1.49, 5.802, 17.082], [1.067, 7.204, 21.289], [0.708, 9.475, 17.114], [2.439, 0.201, 22.759], [7.222, 5.363, 18.423], [3.702, -0.112, 18.411], [3.736, 5.451, 22.385], [1.881, 0.298, 15.087], [6.319, 3.703, 21.282], [0.71, 3.787, 15.627], [10.131, 7.204, 22.812], [4.886, 3.702, 22.81], [2.442, 7.204, 22.76], [7.292, 0.896, 14.05], [3.869, 3.534, 18.584], [8.979, 8.951, 22.38], [2.476, 5.455, 20.804], [-0.052, 1.953, 20.991], [5.195, 8.953, 20.992], [3.977, 5.627, 17.122], [8.981, 1.952, 22.381], [4.057, 2.269, 11.936], [2.135, 8.938, 18.626], [4.882, 0.202, 22.812], [5.339, 8.884, 18.504], [7.689, 0.204, 22.745], [10.129, 0.202, 22.809], [2.885, 6.505, 15.722], [6.753, 3.556, 19.214], [7.692, 3.704, 22.758], [3.121, 3.384, 13.323], [6.312, 0.203, 21.28], [7.723, 1.96, 20.797], [10.355, 0.853, 17.569], [-0.049, 5.454, 20.996], [10.133, 3.701, 22.811], [1.266, 0.305, 19.208], [1.066, 0.203, 21.287], [8.98, 5.45, 22.383], [9.465, 6.159, 13.945], [1.258, 7.216, 19.216], [6.315, 7.203, 21.279], [3.715, 7.67, 18.727], [2.665, 5.604, 18.724], [6.983, 6.964, 14.874], [6.456, 7.224, 19.083], [2.474, 1.949, 20.805], [0.058, 4.253, 17.456], [5.196, 1.953, 20.992], [7.558, 1.713, 18.606], [8.938, 0.205, 18.732], [7.213, 2.719, 13.242], [1.266, 4.004, 19.091], [2.661, 8.429, 16.094], [0.969, 4.858, 11.968], [8.948, 9.022, 19.419], [0.338, 6.37, 10.949], [4.679, 3.986, 16.985], [6.561, 1.659, 9.364], [6.288, 2.708, 11.51], [0.172, 4.274, 13.863], [8.623, 9.841, 8.869], [0.63, 2.3, 13.611], [7.798, 9.391, 15.674], [7.752, 6.291, 13.486]]}, "run_times": ["melt and quench of 2 cells with the learned potential PET-MAD, 64 runs (158 atoms): 1,994 to 8,509 s each on 4 vCPUs (AMD EPYC, Intel Xeon).", "r²SCAN relaxation, 126 runs (158 atoms): 89 to 1,089 s each on 16 vCPUs (AMD EPYC, Intel Xeon).", "HSE06 single point, 4 runs (158 atoms): 384 to 628 s each on 16 vCPUs (AMD EPYC, Intel Xeon)."]}